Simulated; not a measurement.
{"formula": "Mn2RhPd", "space_group": "Cmmm", "property": "orbital make-up of the electronic states", "method": {"name": "r²SCAN, with Löwdin's projections of the states", "program": "our DFT code", "known_error": "In our tests on 61 crystals, our DFT code and VASP agreed within 0.05 eV on a centre and 1 point on a share nine times in ten, but another choice of orbitals often changes a share by 10 to 60% of itself, and typically moves a centre by 0.1 eV, or by 0.3 for an early metal's d and 0.7 for a metal's p."}, "notes": ["Our DFT code projects the states on free atoms' orbitals, made orthogonal by Löwdin's method, and our own script averages over energy, so counts and shares are approximate.", "A shell's centre is the mean energy of the middle 80% of its filled states, over all its element's atoms, and its marks are the means around their 10% and 90% points. Its count includes its share of the bonds, so a formally empty shell has one too.", "Energies are from the Fermi level, and states are counted down to −12 eV. A shell may have gaps between its marks, so its centre is a mean and needn't be a level. Weight in a distant band can pull a mark far out, and the centre too.", "Densities of states are of both spins, and are converged to about 5%, except beside narrow peaks and in dips. Those at the Fermi level are averaged over about 0.1 eV, so beside a steep edge they take in its tail.", "The rest of the states lies in shells that aren't named, such as most elements' outer s, or in no orbital, as between the atoms. Most metals' empty p shells aren't projected on, so their neighbours' counts and shares take in part of that weight.", "The remaining notes are on the crystal's structure and ground state.", "r²SCAN can give a metal moments that are too large, or that the real one lacks, and can choose the wrong order.", "r²SCAN's large moments on Mn made several metals' volumes over 5% too large in our tests."], "structure": {"cell": {"a": 5.665, "b": 7.169, "c": 2.816}, "sites": [["Mn", "4e", 0.25, 0.25, 0], ["Rh", "2c", 0.5, 0, 0.5], ["Pd", "2d", 0, 0, 0.5]], "relaxed_in": "r²SCAN", "starting_structure": "a calculated one from the Alexandria database"}, "values": {"filled_shells": {"Mn 3d": {"electrons_per_atom": 5.5, "centre_eV": -3.04, "lower_mark_eV": -4.6, "upper_mark_eV": -1.1}, "Rh 4d": {"electrons_per_atom": 8.5, "centre_eV": -2.24, "lower_mark_eV": -4.5, "upper_mark_eV": -0.6}, "Pd 4d": {"electrons_per_atom": 9.4, "centre_eV": -3.2, "lower_mark_eV": -4.9, "upper_mark_eV": -1.2}}, "states_at_the_fermi_level_per_eV_per_atom": 0.59, "mean_states_per_eV_per_atom_in_ranges_from_the_fermi_level": {"−1.5 to 0 eV": 1.12, "−0.3 to 0 eV": 0.83, "0 to 0.3 eV": 0.49, "0 to 1.5 eV": 0.23}, "shares_at_the_fermi_level_percent": {"Rh 4d": 38, "Mn 3d": 25, "Pd 4d": 11, "the rest": 27}, "states_at_the_fermi_level_per_eV_per_atom_of_its_element": {"Mn 3d": 0.29, "Rh 4d": 0.9, "Pd 4d": 0.26}}, "ground_state": {"method": "r²SCAN", "program": "our DFT code", "energy_above_hull_meV_per_atom": 15, "magnetic_order": "antiferromagnetic"}, "notes_on_the_results": {"notes": ["Within 1.5 eV of the Fermi level the density of states, per eV and atom and averaged over about 0.1 eV, is highest (1.52) at −1.25 eV. Within 1.5 eV of the Fermi level it is lowest (0.081) at +0.80 eV.", "The remaining notes are on the crystal's structure and ground state.", "The crystal's relaxation began in space group P4/mmm with 4 atoms in the primitive cell, and didn't keep that symmetry."]}, "run_times": {"this_property": ["Our DFT code, r²SCAN single point with density of states (8 atoms, 9×9×9 k-mesh, 17×17×17 k-mesh for the density of states, spin-polarised): 37 s on 16 vCPUs (AMD EPYC)."]}}